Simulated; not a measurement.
{"formula": "BaZnCo2F8", "space_group": "P-1", "property": "electric field gradients and quadrupole couplings", "method": {"name": "r²SCAN+U (U = 2.3 eV on Co)", "program": "dft", "known_error": "In our tests on 74 crystals, none a known magnet or with a U, 83 quadrupole couplings lay typically 10% from the measured ones, but small ones can be far off, and in four salts with nearly degenerate d orbitals Fe's Mössbauer splittings were mostly 1.6 to 3 times too large."}, "notes": ["The gradients are for atoms at rest. Vzz is the tensor's principal value of largest size. A coupling is the size of eQVzz/h, for the isotope's tabulated quadrupole moment Q (Stone, IAEA, INDC(NDS)-0833, 2021). A site's number counts its element's sites in the structure's order.", "The gradients are those of the magnetic state, whose order, uneven filling of the orbitals or slight distortion can give a site a gradient or an asymmetry that the structure's symmetry forbids. Where it makes a site's atoms differ, the largest is given. An NQR line leaves out the hyperfine field of that order, which would split it.", "The remaining notes are on the crystal's structure and ground state.", "In our tests on five chlorides and bromides, the gap in r²SCAN with a U was up to 1.5 eV too narrow. We have tested no fluoride, whose gap may be several eV too narrow.", "r²SCAN+U can choose the wrong magnetic order, or give one to a crystal that really has none."], "caution": "Some of these results are doubtful; see the notes after them.", "structure": {"cell": {"a": 4.456, "b": 4.973, "c": 7.77, "alpha": 94.18, "beta": 92.9, "gamma": 93.1}, "sites": [["Ba", "1a", 0, 0, 0], ["Zn", "1b", 0, 0, 0.5], ["Co", "2i", 0.48, 0.5321, 0.6933], ["F", "2i", 0.1342, 0.2361, 0.3175], ["F", "2i", 0.1784, 0.2363, 0.7163], ["F", "2i", 0.3435, 0.7302, 0.4861], ["F", "2i", 0.4532, 0.7283, 0.9169]], "relaxed_in": "r²SCAN+U (U = 2.3 eV on Co)", "starting_structure": "a calculated one from the Alexandria database"}, "values": {"sites": {"Ba": {"Vzz_1e21_V_per_m2": 17.2, "asymmetry": 0.8, "isotope": "137Ba", "quadrupole_coupling_size_MHz": 98.1, "highest_NQR_line_MHz": 54.0}, "Zn": {"Vzz_1e21_V_per_m2": 3.79, "asymmetry": 0.86, "isotope": "67Zn", "quadrupole_coupling_size_MHz": 11.2, "highest_NQR_line_MHz": 3.03}, "Co": {"Vzz_1e21_V_per_m2": 6.45, "asymmetry": 0.73, "Vzz_axis": "at 70° to its shortest bond (to F)", "isotope": "59Co", "quadrupole_coupling_size_MHz": 65.5, "highest_NQR_line_MHz": 13.2}, "F1": {"Vzz_1e21_V_per_m2": 7.12, "asymmetry": 0.55}, "F2": {"Vzz_1e21_V_per_m2": 6.08, "asymmetry": 0.9}, "F3": {"Vzz_1e21_V_per_m2": -8.34, "asymmetry": 0.53}, "F4": {"Vzz_1e21_V_per_m2": 6.15, "asymmetry": 0.34}}}, "ground_state": {"method": "r²SCAN+U", "program": "dft", "energy_above_hull_meV_per_atom": 105, "magnetic_order": "antiferromagnetic"}, "notes_on_the_results": {"notes": ["By Löwdin's projections, Co's d orbitals hold 7.18 electrons, and dxy + dx²−y² − (dxz + dyz)/2 − dz² is +0.04, with z along the axis of Vzz. These counts move charge from anions to cations, so they compare only between sites with like neighbours, and to about 0.03 electron. A positive imbalance makes Vzz more positive, but uneven p orbitals, which aren't counted, often outweigh it.", "Where the asymmetry is near 1, Vzz's sign and axis say little.", "The remaining notes are on the crystal's structure and ground state.", "The electrons with a U may settle in several states, and this is the lowest that a search found in this cell."]}, "run_times": {"this_property": ["r²SCAN+U single point with electric field gradients (24 atoms, 120 k-points, spin-polarised): 36 s on 16 vCPUs (AMD EPYC).", "r²SCAN+U single point (24 atoms, 120 k-points, spin-polarised): 55 s on 16 vCPUs (AMD EPYC).", "Together these used 24 vCPU-minutes."]}}